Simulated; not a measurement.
{"formula": "Y2Cu6Zn", "space_group": "P-3m1", "property": "Bader charges", "method": {"name": "r²SCAN, with Bader's analysis of the density", "program": "our DFT code", "known_error": "In our tests on over 100 crystals, our DFT code's and VASP's mean charges of an element differed by 0.01 e in the median, and by about 0.3 e at most, in perchlorates, where our DFT code's match a calculation with all the electrons."}, "notes": ["A Bader charge is not an oxidation state: in a salt it's usually smaller, and in an alloy it also counts how the atoms share the space.", "Our own script averages the atoms' charges, and gives any maximum of the density on a bond between two like atoms of a non-metal or metalloid to those atoms.", "Electrons between the atoms, as in an electride, count as an atom's unless the density has a maximum there."], "structure": {"cell": {"a": 5.401, "c": 5.615}, "sites": [["Y", "2d", "1/3", "2/3", 0.1554], ["Cu", "6i", 0.1787, 0.8213, 0.6597], ["Zn", "1a", 0, 0, 0]], "relaxed_in": "r²SCAN", "starting_structure": "a calculated one from the Alexandria database"}, "values": {"mean_charges_e": {"Y": 1.67, "Cu": -0.49, "Zn": -0.39}, "mean_basin_volumes_Å3": {"Y": 15.2, "Cu": 15.8, "Zn": 16.9}}, "ground_state": {"method": "r²SCAN", "program": "our DFT code", "energy_above_hull_meV_per_atom": 60, "magnetic_order": "none"}, "run_times": {"this_property": ["Our DFT code, r²SCAN single point with Bader charges (9 atoms, 9×9×9 k-mesh): 32 s on 4 vCPUs (AMD EPYC)."]}}